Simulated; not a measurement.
{"formula": "CuV2S4", "space_group": "Fd-3m", "property": "relaxed structure and ground state", "method": {"name": "vdW-DF3-opt2", "program": "VASP 6.6.1", "in_general": "The crystal is relaxed with density functional theory in VASP, a plane-wave PAW code, using vdW-DF3-opt2, a nonlocal van der Waals functional, with spin. DFT starts from a learned potential's guess (PET-MAD or PET-OMat) where that lies near the starting structure, and from the starting structure too where the guess goes far. A few collinear magnetic orders are tried wherever a moment survives, and the relaxation keeps the starting symmetry unless such an order lowers it. All this is at 0 K, for perfectly ordered crystals, without zero-point energy, spin–orbit coupling or a Hubbard U. VASP gives the energies, forces and stresses, and our own optimiser moves the atoms and the cell, with the stress corrected for the finite cutoff.", "caveats": ["This functional's exchange is a GGA's, which makes a magnetic insulator's gap far too narrow, or closes it. In our test rev-vdW-DF2 gave NiCl₂ 1.0 eV, where HSE06 gave 4.2.", "The ground state's runs didn't search the filling of the open d or f shell, so a state of lower energy, perhaps with a gap, may have been missed."]}, "notes": ["This functional's exchange is a GGA's, which makes a magnetic insulator's gap far too narrow, or closes it. In our test rev-vdW-DF2 gave NiCl₂ 1.0 eV, where HSE06 gave 4.2."], "values": {"volume_Å3_per_atom": 16.6, "density_g_per_cm3": 4.2, "formation_energy_eV_per_atom": -0.855, "band_gap_eV": 0.0, "magnetic_order": "antiferromagnetic", "net_spin_moment_μB_per_formula_unit": 0.0, "largest_atomic_spin_moment_μB": 1.05}, "structure": {"origin_choice": 2, "cell": {"a": 9.759}, "sites": [["Cu", "8a", 0.125, 0.125, 0.125], ["V", "16d", 0.5, 0.5, 0.5], ["S", "32e", 0.2557, 0.2557, 0.2557]], "relaxed_in": "vdW-DF3-opt2", "starting_structure": "a calculated one from the Materials Project", "before_relaxation": {"space_group": "Fd-3m", "origin_choice": 2, "cell": {"a": 9.872}, "sites": [["Cu", "8a", 0.125, 0.125, 0.125], ["V", "16d", 0.5, 0.5, 0.5], ["S", "32e", 0.2561, 0.2561, 0.2561]]}}, "notes_on_the_results": {"notes": ["Relaxed CuV₂S₄: space group Fd-3m, 14 atoms in the primitive cell, 16.60 Å³ per atom, 4.20 g/cm³", "Neighbours: Cu has 4 S at 2.21 Å [CuS₄ tetrahedron]. V has 6 S at 2.39 Å [VS₆ octahedron]. S has 1 Cu at 2.21 Å and 3 V at 2.39 Å. The shortest V–V distance is 3.45 Å.", "Formation energy: −0.855 eV per atom, from fcc Cu (space group Fm-3m), bcc V (space group Im-3m) and orthorhombic S₈ (space group Fddd).", "Magnetism: antiferromagnetic, with no net moment. Spins are opposed in 2/3 of the V–V pairs at 3.45 Å. The spins form alternating (100) layers, 2.4 Å apart. The moments within atomic spheres, whose radii are about 0.4 of each atom's shortest bond and so grow with it, are V ±1.05 μB.", "This is the lowest state found from 14 collinear starts. On the structure relaxed from parallel spins, rougher runs with fewer k-points give the states these energies in meV per V, by the share of V–V pairs that are opposed: this order (2/3 at 3.47 Å and 2/3 at 6.00 Å), −27; 2/3 at 3.47 Å and 1/3 at 6.00 Å, −24; half at 3.47 Å and half at 6.00 Å, −12.8; 1/3 at 3.47 Å and 2/3 at 6.00 Å, −6.1; parallel (1.3 μB on V), 0. With each relaxed and with the full k-points, this state lies 30 meV per V below parallel spins. The list leaves out the state without moments, which lies at +54.", "This order strains the crystal by up to 0.6%, which is averaged out in the structure above.", "Band gap (vdW-DF3-opt2): none, so it is a metal. The density of states at the Fermi level, averaged over about 0.1 eV, is 0.68 per eV per atom."]}, "run_times": {"this_calculation": ["VASP, vdW-DF3-opt2 single point, 18 runs (14 atoms): from 62 s (5×5×5 k-mesh, light settings) to 8.8 min (200 k-points, spin-polarised) on 16 vCPUs, summing to 56 min.", "VASP, vdW-DF3-opt2 single point, 2 runs (28 atoms, 64 k-points, spin-polarised, light settings): 3.6 to 3.8 min each on 32 vCPUs (AMD EPYC).", "The learned potential PET-OMat, finite-difference Hessian to precondition DFT's relaxation, 2 runs (14 atoms): 9 to 10 s each on 4 vCPUs (Intel Xeon).", "VASP, vdW-DF3-opt2 relaxation, 2 runs (14 atoms, 5×5×5 k-mesh, spin-polarised, 3 steps): 4.1 to 11 min each on 16 vCPUs (AMD EPYC).", "VASP, vdW-DF3-opt2 single point with band energies (14 atoms, 200 k-points, bands at 95 k-points, spin-polarised): 9.2 min on 16 vCPUs (Intel Xeon).", "Together these used 25 vCPU-hours."]}}